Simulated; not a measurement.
{"material": "amorphous SiO₂/largely crystalline HfO₂ with an oxide layer of 75% Zr and 25% Nb", "family": "dipole layers between amorphous silica and largely crystalline hafnia", "design": {"dopant": "Nb", "codopant": "Zr", "share": 75}, "added_cations_1e14_per_cm2": {"Nb": 1.81, "Zr": 5.44}, "method": "Learned potentials made this structure. NEP89 quenched the two films, and PET-MAD relaxed them, and then, with every mass set to 25 u, melted the middle of the stack at 5000 K, held it at 3200 K for 4.5 ps, cooled it to 1400 K in 9 ps and then to 100 K, and relaxed it. r²SCAN at 500 eV (PAW, Γ point, dipole correction) then relaxed it for up to 12 steps, towards 0.12 eV/Å. Atoms tagged 0 stayed where the potentials put them, and those tagged 2 moved as one body. The undoped stacks' and crystalline oxides' values were calculated beforehand in the DFT code, with the same PAW files. A threshold shift is the vacuum step of a blank, which is the same stack with a layer of HfO₂, less this stack's.", "check_against_measurements": "This method missed its check: for six elements, differences between mean shifts were 0.32 V off, where 0.25 was allowed and predicting no change gives 0.44. That supports a large change's direction, and not its size. The other quantities are unchecked. No measured shift was compared for Nb. No measured shift was compared for Zr.", "limits": "There is no silicon channel, gate metal or fixed charge, and the layer was put at the interface by hand. The potentials have no explicit long-range electrostatics. PET-MAD's energies favour large dipoles more than r²SCAN's do, so it probably exaggerates differences between layers. The slab's free faces can set its gap. The melt's height is fixed by an assumed volume for each oxide, which the added thickness mostly repeats.", "note": "This is one small glass. Its step scatters from glass to glass by 0.6 to 1.2 V, depending on the layer, so only the mean of many is a prediction. A state's shares are as the DFT code divides it among the atoms, and another division would give other shares.", "zero_of_the_shifts": "The blank only adds HfO₂ to HfO₂, which should shift nothing, yet its vacuum step lies 0.26 ± 0.05 V from that of the stack with no layer, for an unknown cause. So the zero of these shifts is unsure by about that much, and those from the blank were mostly more negative than the measured ones. This layer's mean shift is negative from the blank and positive from the stack with no layer, so the calculation doesn't show which way it moves a threshold.", "threshold_shift_of_all_cells_V": {"mean": -0.087, "standard_error": 0.065, "cells": 128, "mean_from_the_stack_with_no_layer": 0.178}, "r2SCAN": {"vacuum_step_hafnia_less_silica_eV": -1.48, "slab_gap_eV": 3.306, "highest_filled_state_shares": {"O": 0.96, "Si": 0.0, "Hf": 0.04, "Zr": 0.0, "Nb": 0.0}, "lowest_empty_state_shares": {"O": 0.33, "Si": 0.0, "Hf": 0.03, "Zr": 0.11, "Nb": 0.53}, "threshold_shift_V": -0.36, "largest_force_left_eV_per_angstrom": 0.095, "dopants": {"Nb": {"effective_coordination_number": 4.27, "oxygen_bond_angstrom": 1.874, "share_of_its_oxygens_on_Si": 0.25, "share_of_its_oxygens_on_Hf": 0.38}, "Zr": {"effective_coordination_number": 5.07, "oxygen_bond_angstrom": 2.079, "share_of_its_oxygens_on_Si": 0.3, "share_of_its_oxygens_on_Hf": 0.67}}, "Si_O_Si_bridges": 42, "oxygens_on_one_Si": 12, "O_O_bonds": 0}, "structure_from_the_learned_potentials": {"cell_angstrom": [10.5, 10.5, 30.0], "elements": "O Si O Si O O Si Si O Si O Si O O O O Si O O O O Si Si O O O Si O O O O O Si O O O O Si O O O O Si O O Si Si Si O O O Si O O Si O O O O O O Si Si O O O O O Si Si Si Si O Hf O O Hf O O O Hf Hf O O O Hf O Hf O Hf O O Hf O O O O Hf O O O O O Hf Hf O O Hf Hf O O Hf Hf O Hf O O Hf O O O O O O O O Hf O Hf O Hf O O O O O O Hf O O O Hf Hf Hf Zr O Zr O O O Zr O O Zr O Zr O O O Nb O O O O Zr O O Nb O", "tags": "0011100001111100010101111001100101010111011010111111001101100000000000111122222221121211112122221211111121212222222221211112222111221212111121111111111111111111111111111", "positions_angstrom": [[10.264, 2.8, 5.756], [2.263, 7.018, 7.301], [5.964, 3.518, 14.238], [7.382, 3.583, 13.505], [3.918, 7.481, 11.284], [3.798, 2.827, 8.546], [10.419, 5.594, 7.796], [8.931, 3.667, 6.265], [3.517, 6.931, 6.298], [9.144, 4.22, 16.995], [6.702, 1.512, 10.165], [3.58, 2.564, 10.085], [7.732, 3.984, 10.381], [4.072, 1.042, 10.154], [2.628, 7.058, 8.881], [5.298, 7.05, 8.122], [6.586, 6.3, 8.714], [7.433, 5.06, 12.719], [7.691, 7.498, 8.779], [8.795, 6.423, 10.882], [1.378, 5.684, 7.118], [1.431, 0.311, 12.879], [4.508, 7.595, 12.787], [9.263, 2.117, 10.137], [10.406, 3.382, 16.345], [4.754, 1.205, 6.604], [3.985, 2.627, 6.941], [5.453, 10.021, 11.416], [1.44, 9.758, 14.133], [5.816, 10.239, 8.575], [1.142, 0.468, 6.387], [8.96, 7.098, 14.229], [9.658, 3.0, 8.827], [4.207, 9.062, 13.418], [2.437, 2.69, 6.393], [2.963, 3.679, 13.289], [10.167, 6.987, 8.573], [7.551, 5.401, 11.124], [4.359, 3.681, 11.027], [5.237, 1.086, 13.57], [7.506, 3.908, 5.479], [1.39, 8.043, 10.812], [5.553, 0.395, 10.048], [3.308, 9.922, 7.697], [0.55, 1.558, 13.468], [5.055, 7.336, 6.534], [0.596, 9.363, 10.262], [9.049, 7.472, 9.645], [6.291, 5.96, 10.275], [7.702, 2.39, 12.424], [9.524, 8.915, 10.165], [2.879, 4.073, 11.729], [1.452, 8.335, 6.793], [1.031, 9.946, 8.793], [2.572, 6.979, 10.513], [2.131, 2.915, 10.772], [5.306, 8.948, 6.311], [2.307, 5.519, 11.213], [8.518, 0.695, 15.956], [5.923, 6.235, 5.669], [10.247, 4.506, 8.979], [1.723, 9.815, 7.372], [6.281, 4.722, 6.24], [6.855, 5.044, 7.73], [4.933, 3.802, 6.312], [8.547, 2.899, 7.648], [9.44, 5.187, 6.575], [0.447, 2.175, 8.242], [0.943, 2.064, 6.672], [4.836, 10.209, 7.269], [4.493, 10.482, 12.692], [7.828, 2.432, 10.815], [5.466, 2.321, 16.461], [9.204, 0.968, 20.376], [0.595, 6.498, 24.458], [0.589, 8.939, 24.519], [9.344, 2.551, 24.096], [2.34, 6.547, 22.499], [4.09, 6.496, 24.456], [2.341, 1.299, 22.515], [2.34, 7.793, 24.088], [5.72, 4.396, 16.67], [6.2, 1.548, 19.179], [9.341, 9.272, 22.706], [6.517, 10.003, 17.703], [5.843, 2.551, 24.097], [4.032, 10.082, 20.822], [5.982, 3.243, 20.493], [9.197, 9.312, 19.12], [1.29, 6.039, 19.114], [5.838, 6.551, 22.498], [3.842, 4.379, 15.892], [0.594, 5.134, 22.981], [2.341, 4.017, 22.7], [7.592, 8.94, 24.521], [0.592, 3.696, 24.515], [7.538, 10.314, 20.874], [9.341, 7.795, 24.089], [9.686, 6.452, 19.654], [5.795, 8.035, 19.292], [3.156, 6.636, 19.167], [1.226, 7.99, 20.054], [4.186, 2.37, 20.672], [2.336, 9.844, 19.603], [4.091, 10.386, 22.997], [0.382, 10.255, 20.877], [9.344, 6.547, 22.502], [9.866, 8.174, 20.592], [7.593, 10.387, 22.999], [5.843, 4.022, 22.702], [7.593, 1.254, 24.474], [2.342, 2.549, 24.097], [0.591, 10.386, 22.998], [9.345, 4.017, 22.698], [7.595, 5.134, 22.978], [0.595, 1.252, 24.474], [4.09, 8.938, 24.517], [9.282, 4.355, 20.43], [4.093, 1.252, 24.472], [7.418, 5.034, 20.871], [4.247, 4.856, 20.886], [3.428, 8.222, 16.113], [3.214, 1.082, 15.574], [5.843, 9.276, 22.71], [7.595, 3.696, 24.512], [5.842, 1.303, 22.515], [5.841, 7.794, 24.088], [2.056, 1.332, 19.227], [5.195, 8.424, 17.228], [9.798, 4.156, 18.492], [4.091, 5.133, 22.98], [2.34, 9.272, 22.706], [0.77, 4.941, 20.899], [9.342, 1.298, 22.516], [10.271, 8.608, 15.999], [7.59, 6.499, 24.452], [3.961, 9.704, 18.301], [0.68, 2.459, 18.203], [5.723, 4.345, 18.761], [8.036, 2.672, 20.546], [4.091, 3.694, 24.513], [4.97, 6.16, 19.512], [6.973, 1.431, 17.295], [5.745, 10.088, 19.772], [4.179, 2.52, 14.518], [0.726, 10.406, 11.481], [9.858, 1.908, 14.974], [0.621, 1.009, 16.48], [3.967, 6.529, 13.878], [7.71, 3.484, 17.074], [3.026, 6.228, 15.597], [6.466, 8.29, 15.575], [6.707, 5.604, 15.398], [2.242, 9.989, 15.954], [1.976, 3.961, 18.8], [2.418, 3.051, 20.637], [5.038, 6.36, 17.327], [9.096, 5.745, 16.541], [6.141, 7.422, 12.78], [10.371, 6.823, 15.584], [8.644, 3.45, 14.5], [1.282, 9.594, 17.852], [1.276, 6.32, 14.515], [0.144, 2.55, 20.303], [9.8, 10.035, 17.343], [9.304, 1.357, 18.371], [1.233, 6.338, 17.063], [7.098, 7.043, 14.378], [2.992, 0.666, 12.546]]}, "structure_after_r2SCAN": {"cell_angstrom": [10.5, 10.5, 30.0], "elements": "O Si O Si O O Si Si O Si O Si O O O O Si O O O O Si Si O O O Si O O O O O Si O O O O Si O O O O Si O O Si Si Si O O O Si O O Si O O O O O O Si Si O O O O O Si Si Si Si O Hf O O Hf O O O Hf Hf O O O Hf O Hf O Hf O O Hf O O O O Hf O O O O O Hf Hf O O Hf Hf O O Hf Hf O Hf O O Hf O O O O O O O O Hf O Hf O Hf O O O O O O Hf O O O Hf Hf Hf Zr O Zr O O O Zr O O Zr O Zr O O O Nb O O O O Zr O O Nb O", "tags": "0011100001111100010101111001100101010111011010111111001101100000000000111122222221121211112122221211111121212222222221211112222111221212111121111111111111111111111111111", "positions_angstrom": [[10.264, 2.8, 5.756], [2.263, 7.018, 7.301], [6.056, 3.638, 14.288], [7.437, 3.708, 13.49], [3.909, 7.587, 11.257], [3.798, 2.827, 8.546], [10.419, 5.594, 7.796], [8.931, 3.667, 6.265], [3.517, 6.931, 6.298], [9.215, 4.387, 16.788], [6.703, 1.588, 10.138], [3.59, 2.588, 10.086], [7.764, 4.04, 10.368], [4.09, 1.067, 10.139], [2.628, 7.058, 8.881], [5.298, 7.05, 8.122], [6.586, 6.3, 8.714], [7.434, 5.163, 12.692], [7.691, 7.498, 8.779], [8.81, 6.466, 10.873], [1.378, 5.684, 7.118], [1.466, 0.416, 12.785], [4.559, 7.714, 12.734], [9.264, 2.142, 10.151], [10.494, 3.533, 16.193], [4.754, 1.205, 6.604], [3.985, 2.627, 6.941], [5.516, 10.097, 11.406], [1.457, 9.874, 14.037], [5.816, 10.239, 8.575], [1.142, 0.468, 6.387], [9.029, 7.318, 14.071], [9.658, 3.0, 8.827], [4.254, 9.173, 13.386], [2.437, 2.69, 6.393], [3.0, 3.755, 13.272], [10.167, 6.987, 8.573], [7.564, 5.457, 11.102], [4.382, 3.707, 11.013], [5.255, 1.221, 13.512], [7.506, 3.908, 5.479], [1.366, 8.061, 10.806], [5.579, 0.445, 10.025], [3.308, 9.922, 7.697], [0.612, 1.695, 13.332], [5.055, 7.336, 6.534], [0.583, 9.382, 10.252], [9.054, 7.498, 9.629], [6.282, 5.98, 10.273], [7.706, 2.483, 12.424], [9.511, 8.946, 10.147], [2.908, 4.12, 11.712], [1.452, 8.335, 6.793], [1.031, 9.946, 8.793], [2.574, 7.029, 10.509], [2.148, 2.961, 10.769], [5.306, 8.948, 6.311], [2.349, 5.569, 11.211], [8.559, 0.853, 15.824], [5.923, 6.235, 5.669], [10.247, 4.506, 8.979], [1.723, 9.815, 7.372], [6.281, 4.722, 6.24], [6.855, 5.044, 7.73], [4.933, 3.802, 6.312], [8.547, 2.899, 7.648], [9.44, 5.187, 6.575], [0.447, 2.175, 8.242], [0.943, 2.064, 6.672], [4.836, 10.209, 7.269], [4.53, 10.588, 12.651], [7.83, 2.492, 10.812], [5.481, 2.469, 16.42], [9.253, 1.198, 20.227], [0.661, 6.728, 24.292], [0.656, 9.17, 24.354], [9.411, 2.782, 23.931], [2.407, 6.777, 22.334], [4.157, 6.727, 24.291], [2.408, 1.529, 22.35], [2.407, 8.023, 23.923], [5.796, 4.568, 16.529], [6.282, 1.735, 19.064], [9.408, 9.502, 22.54], [6.562, 10.196, 17.565], [5.91, 2.782, 23.931], [4.097, 10.306, 20.68], [6.047, 3.445, 20.355], [9.229, 9.45, 18.941], [1.362, 6.262, 18.956], [5.905, 6.781, 22.333], [3.904, 4.525, 15.807], [0.66, 5.364, 22.815], [2.408, 4.247, 22.534], [7.659, 9.17, 24.356], [0.659, 3.926, 24.35], [7.618, 10.511, 20.717], [9.408, 8.025, 23.924], [9.756, 6.653, 19.489], [5.857, 8.222, 19.136], [3.232, 6.847, 18.974], [1.282, 8.192, 19.914], [4.252, 2.593, 20.518], [2.39, 10.062, 19.478], [4.158, 10.616, 22.832], [0.429, 10.469, 20.708], [9.411, 6.777, 22.337], [9.913, 8.371, 20.434], [7.66, 10.618, 22.834], [5.91, 4.252, 22.536], [7.66, 1.484, 24.308], [2.409, 2.779, 23.932], [0.658, 10.616, 22.832], [9.412, 4.248, 22.532], [7.662, 5.364, 22.813], [0.662, 1.482, 24.308], [4.156, 9.168, 24.352], [9.347, 4.577, 20.251], [4.16, 1.482, 24.307], [7.487, 5.267, 20.708], [4.308, 5.087, 20.725], [3.482, 8.406, 16.017], [3.258, 1.194, 15.507], [5.91, 9.506, 22.544], [7.662, 3.926, 24.346], [5.909, 1.533, 22.35], [5.908, 8.024, 23.923], [2.12, 1.55, 19.097], [5.25, 8.616, 17.094], [9.823, 4.329, 18.313], [4.158, 5.363, 22.815], [2.407, 9.502, 22.541], [0.838, 5.15, 20.734], [9.409, 1.528, 22.351], [10.39, 8.774, 15.885], [7.657, 6.729, 24.286], [4.02, 9.9, 18.188], [0.742, 2.652, 18.057], [5.802, 4.533, 18.617], [8.096, 2.895, 20.401], [4.158, 3.925, 24.348], [5.048, 6.349, 19.336], [7.032, 1.612, 17.177], [5.802, 10.287, 19.623], [4.226, 2.644, 14.516], [0.73, 10.464, 11.424], [9.928, 2.036, 14.84], [0.656, 1.165, 16.334], [4.092, 6.642, 13.848], [7.775, 3.652, 16.906], [3.109, 6.388, 15.562], [6.53, 8.482, 15.446], [6.813, 5.798, 15.301], [2.251, 10.111, 15.861], [2.025, 4.168, 18.64], [2.479, 3.275, 20.475], [5.094, 6.54, 17.151], [9.21, 5.913, 16.333], [6.193, 7.565, 12.664], [10.462, 7.006, 15.37], [8.749, 3.634, 14.42], [1.317, 9.8, 17.756], [1.406, 6.504, 14.378], [0.194, 2.77, 20.141], [9.826, 10.199, 17.196], [9.368, 1.535, 18.228], [1.308, 6.521, 16.911], [7.166, 7.229, 14.263], [3.027, 0.729, 12.447]]}, "run_times": ["melt and quench of 2 cells with the learned potential PET-MAD, 64 runs (169 atoms): 2,537 to 5,374 s each on 4 vCPUs (AMD EPYC, Intel Xeon).", "r²SCAN relaxation, 128 runs (169 atoms): 93 to 1,081 s each on 16 vCPUs (AMD EPYC, Intel Xeon).", "HSE06 single point, 4 runs (169 atoms): 486 to 819 s each on 16 vCPUs (AMD EPYC, Intel Xeon)."]}